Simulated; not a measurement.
{"formula": "Ca5Ga2N4", "space_group": "Cmce", "property": "surface energy and work function", "of": {"face": "(1 0 0)", "termination": "Ca5Ga2N4, with Ca5Ga2N4 at 2.42 Å beneath it as cut"}, "method": {"name": "r²SCAN on a slab", "program": "dft", "known_error": "In our r²SCAN tests on four faces of Fe and Ni, work functions were 0.25 to 1.0 eV too low, and Fe's mean surface energy matched measurement; other magnets' are untested."}, "notes": ["The slab was started in the crystal's magnetic order, and no other was tried at the face.", "The surface stress is rough: in our test on one face of a metal, it went from 0.8 to 1.9 N/m with the mesh and the thickness.", "The cut breaks 10.1 Ca–N (2.45 to 2.47 Å) bonds per nm², for the two new faces together.", "The slab is bare and stoichiometric. A learned potential (PET-OMat) chose its cut and starting positions, from which r²SCAN relaxed it. A reconstruction may have been missed, and no other thickness was tried.", "The remaining notes are on the crystal's structure and ground state.", "r²SCAN can give a metal moments that are too large, or that the real one lacks, and can choose the wrong order."], "caution": "The crystal's structure or ground state is in some doubt; see the notes after the results.", "structure": {"cell": {"a": 4.845, "b": 11.107, "c": 14.264}, "sites": [["Ca", "4a", 0, 0, 0], ["Ca", "8f", 0, 0.1157, 0.3267], ["Ca", "8f", 0, 0.2283, 0.5802], ["Ga", "8f", 0, 0.0929, 0.808], ["N", "8f", 0, 0.0794, 0.1572], ["N", "8f", 0, 0.1943, 0.9191]], "relaxed_in": "r²SCAN", "starting_structure": "a calculated one from the Materials Project", "slab": {"atoms": 110, "thickness_A": 12.1, "surface_cell": {"a": 11.11, "b": 14.26, "gamma": 90.0}}}, "values": {"surface_energy_J_per_m2": 0.65, "work_function_eV": 2.55, "tensile_surface_stress_averaged_over_directions_N_per_m": 1.1, "outer_atoms_move_out_from_slab_middle_A": {"Ca": {"least": -0.03, "greatest": 0.41}, "Ga": -0.2, "N": -0.09}}, "ground_state": {"method": "r²SCAN", "program": "dft", "energy_above_hull_meV_per_atom": 0, "magnetic_order": "ferromagnetic", "kind_of_order_is_decided_in_this_method": false}, "notes_on_the_results": {"notes": ["The remaining notes are on the crystal's structure and ground state.", "The magnetic order is undecided, since no order with opposed spins was tried."]}, "run_times": {"this_property": ["The learned potential PET-OMat, first guess at the structure, which DFT may not use (22 atoms): 12 s on 4 vCPUs (AMD EPYC).", "The learned potential PET-OMat, screening and relaxations of candidate slabs, 4 runs: from 52 s (at most 96 atoms, 1 face) to 5.0 min (at most 96 atoms, 12 faces) on 16 vCPUs, summing to 10 min.", "r²SCAN relaxation in a fixed cell, 5 runs (spin-polarised, cell with vacuum): from 96 s (22 atoms, 64 k-points, 5 steps) to 7.9 min (110 atoms, 12 k-points, 5 steps) on 16 vCPUs (AMD EPYC), summing to 25 min.", "r²SCAN single point, 9 runs (spin-polarised): from 77 s (22 atoms, 576 k-points) to 5.5 min (44 atoms, 48 k-points, cell with vacuum) on 16 vCPUs, summing to 31 min.", "Together these used 18 vCPU-hours.", "These runs were for 5 cuts of its faces together."]}}